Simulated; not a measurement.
{"formula": "Y6AsSe5", "space_group": "C2/m", "property": "optical response and colour of a metal", "method": {"name": "r²SCAN", "program": "dft", "known_error": "In our tests on 21 metals, its reflectance near 633 nm missed the measured one by 4 percentage points in the median, but by 19 to 28 in copper, TiN and AuAl₂, and in an earlier test by 38 in VN."}, "notes": ["The spectrum is that of independent particles, without local fields or spin–orbit coupling. The free electrons' damping isn't calculated, but taken as 0.1 eV. The transitions between bands are smeared by 0.1 eV, and their lifetimes, which would smooth peaks and dips, are left out.", "A reflectance is a flat surface's at normal incidence, and the colour is that of its mirror reflection in daylight. They and ε are means over polarisations. The film is free-standing and has that mean ε, and the sunlight is AM1.5G. The sphere is far smaller than the wavelength, and a value for a range is a mean over photon energy. The dip is the lowest clear local minimum from 390 to 750 nm, and its place is only rough.", "The lowest plasmon is taken as the first energy at which ε₁ rises through zero with an ε₂ under 2, or under 5 if that zero is sharp. The strongest peak of energy loss can lie far higher."], "structure": {"cell": {"a": 7.066, "b": 12.261, "c": 7.08, "beta": 109.43}, "sites": [["Y", "4i", 0.244, 0, 0.7583], ["Y", "8j", 0.2425, 0.1616, 0.241], ["As", "2a", 0, 0, 0], ["Se", "2d", 0, 0.5, 0.5], ["Se", "4g", 0, 0.3333, 0], ["Se", "4h", 0, 0.1693, 0.5]], "relaxed_in": "r²SCAN", "starting_structure": "a calculated one from the Alexandria database"}, "values": {"unscreened_plasma_energy_of_free_electrons_eV": 4.47, "least_unscreened_plasma_energy_over_polarisations_eV": 4.07, "polarisation_of_plasmon_and_onset": "in the direction in which the crystal conducts best", "lowest_plasmon_eV": 2.34, "interband_onset_eV": null, "width_of_clear_window_above_plasmon_eV": 0.0, "reflectance_percent": {"450 nm": 8, "550 nm": 30, "633 nm": 65, "650 nm": 69}, "permittivity_at_633_nm": {"ε1": -3.2, "ε2": 1.9}, "dip_in_reflectance": {"wavelength_nm": 450, "reflectance_percent": 8}, "interband_ε2": {"0.5 eV": 76, "0.75 eV": 15, "1 eV": 5.6, "1.25 eV": 3.1, "1.5 eV": 2.2, "2 eV": 1.6, "3 eV": 1.6, "5 eV": 6.8}, "plasmonic_quality_−ε1/ε2_at_633_nm": 1.7, "colour_CIELAB": {"L*": 65, "a*": 26, "b*": 50, "C*": 56}, "sunlight_absorbed_by_an_opaque_piece_percent": 37, "daylight_through_a_10_nm_film_percent": 82, "width_of_hyperbolic_range_eV": 0.0, "absorption_of_a_small_sphere_in_water_um2_per_um3": {"400 to 700 nm": 39, "700 to 1350 nm": 8.8}, "mean_interband_ε2_from_800_to_2500_nm": 13}, "ground_state": {"method": "r²SCAN", "program": "dft", "energy_above_hull_meV_per_atom": 0, "magnetic_order": "none"}, "notes_on_the_results": {"notes": ["The free electrons' plasma energy is 4.47 eV (4.8 nearly perpendicular to the bc plane, 4.5 along b and 4.1 at 3° from c). The plasmon is given for light polarised in the direction in which the crystal conducts best. With the transitions between bands, the lowest plasmon lies at 2.34 eV, where that polarisation's ε₁ rises through zero and ε₂, with the free electrons' part, is 1.6.", "Up to 8 eV, the mean ε₂ of the transitions between bands has a local peak of 8.4 at 6.4 eV. For light polarised in the direction in which the crystal conducts best, the ε₂ of the transitions between bands is already over 1 at 0.3 eV, the lowest energy that is looked at, so no onset is given. It is over 1 at the plasmon, so no clear window, in which it would stay under 1, opens there.", "At 633 nm, depending on the polarisation, the reflectance runs from 63 to 68%, a contrast of 5 points.", "Between 0.5 and 5 eV, a small sphere of it in water absorbs with its most prominent peak at 1.95 eV, where its cross-section for each volume is 111 μm² per μm³ and ε is −3.4 + 1.7i. The sphere's plasmon needs ε₁ near −3.5 and a small ε₂.", "From 7.01 eV to 7.50 eV, ε₁ is negative for one polarisation and positive for another. But to count as hyperbolic it has to be larger in size than ε₂ in both, and no such range is 0.05 eV wide. Within that stretch it comes nearest at 7.32 eV, where ε is −0.32 + 6.7i at 28° from c and 0.30 + 6.7i along b."]}, "run_times": {"this_property": ["r²SCAN single point with independent-particle optics (12 atoms, 6×6×6 k-mesh, 194 bands, k·p interpolation between the k-points): 72 s on 16 vCPUs (AMD EPYC)."]}}